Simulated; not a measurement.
{"formula": "Sc2ZrInO", "space_group": "P4/mmm", "property": "electric field gradients and quadrupole couplings", "method": {"name": "r²SCAN", "program": "dft", "known_error": "In our tests on 74 crystals, none a known magnet or with a U, 83 quadrupole couplings lay typically 10% from the measured ones, but small ones can be far off, and in four salts with nearly degenerate d orbitals Fe's Mössbauer splittings were mostly 1.6 to 3 times too large."}, "notes": ["The gradients are for atoms at rest. Vzz is the tensor's principal value of largest size. A coupling is the size of eQVzz/h, for the isotope's tabulated quadrupole moment Q (Stone, IAEA, INDC(NDS)-0833, 2021).", "Spin–orbit coupling is left out, which can move the gradients at and beside In. In our tests it moved some heavy elements' by next to nothing, and Bi's in Bi₂Se₃ by over half.", "The gradients are those of the magnetic state, whose order, uneven filling of the orbitals or slight distortion can give a site a gradient or an asymmetry that the structure's symmetry forbids. Where it makes a site's atoms differ, the largest is given. An NQR line leaves out the hyperfine field of that order, which would split it."], "caution": "Some of these results are doubtful; see the notes after them.", "values": {"sites": {"Sc": {"Vzz_1e21_V_per_m2": 3.32, "asymmetry": 0.63, "isotope": "45Sc", "quadrupole_coupling_size_MHz": 17.7, "highest_NQR_line_MHz": 3.63}, "Zr": {"Vzz_1e21_V_per_m2": -1.16, "asymmetry": 0.0, "isotope": "91Zr", "quadrupole_coupling_size_MHz": 4.93, "highest_NQR_line_MHz": 1.48}, "In": {"Vzz_1e21_V_per_m2": 3.63, "asymmetry": 0.0, "Vzz_axis": "along c", "isotope": "115In", "quadrupole_coupling_size_MHz": 67.8, "highest_NQR_line_MHz": 11.3}, "O": {"Vzz_1e21_V_per_m2": 1.98, "asymmetry": 0.0, "isotope": "17O", "quadrupole_coupling_size_MHz": 1.23, "highest_NQR_line_MHz": 0.368}}}, "structure": {"cell": {"a": 4.368, "c": 4.641}, "sites": [["Sc", "2e", 0, 0.5, 0.5], ["Zr", "1a", 0, 0, 0], ["In", "1c", 0.5, 0.5, 0], ["O", "1b", 0, 0, 0.5]], "relaxed_in": "r²SCAN", "starting_structure": "a calculated one from the Alexandria database"}, "ground_state": {"method": "r²SCAN", "program": "dft", "energy_above_hull_meV_per_atom": 78, "magnetic_order": "ferromagnetic", "kind_of_order_is_decided_in_this_method": false}, "notes_on_the_results": {"notes": ["By Löwdin's projections, In's p orbital along the axis of Vzz holds 0.95 electrons, and the two across it 0.94 each on average. These counts move charge from anions to cations, so they compare only between sites with like neighbours, and to about 0.03 electron. In our tests an imbalance of under 0.2 electron followed the gradient poorly.", "At Sc, Zr and O, a coarser mesh of k-points may change the gradient by up to a quarter, or by 0.04 × 10²¹ V/m² where it is small.", "The remaining notes are on the crystal's structure and ground state.", "DFT often gives a metal weak moments that the real one lacks, so this one's may not be real."]}, "run_times": {"this_property": ["r²SCAN single point with electric field gradients (5 atoms, 4,394 k-points, spin-polarised): 44 s on 16 vCPUs (AMD EPYC).", "r²SCAN single point with electric field gradients (5 atoms, 2,178 k-points, spin-polarised): 55 s on 4 vCPUs (AMD EPYC).", "r²SCAN single point (5 atoms, 1,024 k-points, spin-polarised): 32 s on 4 vCPUs (AMD EPYC).", "Together these used 18 vCPU-minutes."]}}